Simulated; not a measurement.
{"formula": "Pb2CeMnO6", "space_group": "C2/m", "property": "effective masses", "method": {"name": "r²SCAN+U without spin–orbit coupling or phonons, as the bare bands' conductivity masses, averaged over each edge's carriers at 300 K", "program": "The DFT code and BoltzTraP2 26.3.1", "known_error": "We have no test on magnets or on bands as narrow as its electrons', whose masses depend strongly on the functional and the U, and whose real carriers often hop as small polarons."}, "notes": ["A carrier's mass is the harmonic mean over directions.", "The distance to the next band is the least at one k-point, among the states within 0.1 eV of the edge.", "Spin–orbit coupling on its heavy atoms can change the masses markedly.", "The moments are held in their order, which a real crystal may have lost at 300 K. Another order, even of nearly the same energy, can halve or double a heavy mass.", "Values are capped at 50 mₑ. A heavier mass is only rough, and the interpolation's noise can make it far too light.", "These masses can depend strongly on the U, and with the same U two codes differed by a quarter in one of our tests. Real carriers in such a crystal may hop as small polarons, which are left out.", "The remaining notes are on the crystal's structure and ground state.", "In our tests on oxides, the gap in r²SCAN with a U missed measured ones by 0.5 eV on average, and was about as often too wide as too narrow.", "r²SCAN+U can choose the wrong magnetic order, or give one to a crystal that really has none."], "caution": "Some of these results are doubtful; see the notes after them.", "values": {"electron_mass_mₑ": 27, "electron_masses_by_direction_mₑ": {"along b": 13, "at 8° from [10−1]": 40, "at 24° from [101]": "over 50"}, "electron_density_of_states_mass_mₑ": 24, "effective_density_of_conduction_states_at_300_K_per_cm3": 2.9e+21, "distance_to_the_next_conduction_band_of_its_spin_eV": 0.0, "hole_mass_mₑ": 0.79, "hole_masses_by_direction_mₑ": {"at 11° from the normal to the bc plane": 0.62, "at 11° from c": 0.82, "along b": 1.0}, "hole_density_of_states_mass_mₑ": 1.5, "effective_density_of_valence_states_at_300_K_per_cm3": 4.5e+19, "distance_to_the_next_valence_band_of_its_spin_eV": 0.34}, "structure": {"cell": {"a": 9.741, "b": 5.729, "c": 5.949, "beta": 124.26}, "sites": [["Pb", "4i", 0.2396, 0, 0.7086], ["Ce", "2a", 0, 0, 0], ["Mn", "2d", 0, 0.5, 0.5], ["O", "4i", 0.2689, 0, 0.2145], ["O", "8j", 0.0435, 0.264, 0.3189]], "relaxed_in": "r²SCAN+U (U = 1 eV on Ce and 1.7 eV on Mn)", "starting_structure": "a calculated one from the Alexandria database"}, "ground_state": {"method": "r²SCAN+U", "program": "dft", "energy_above_hull_meV_per_atom": 119, "magnetic_order": "antiferromagnetic"}, "notes_on_the_results": {"notes": ["Electrons: 13.3 mₑ along b, 39.5 at 8° from [10−1] and 87 at 24° from [101], with a harmonic mean of 26.8. Their density-of-states mass, with all bands and valleys, is 23.6 mₑ. At the edge's own wavevector, the next band of its spin lies 0.02 eV higher. Among the states within 0.1 eV of the edge, that vertical distance falls to zero.", "The conduction band may be cerium's 4f, which r²SCAN misplaces.", "The magnetic cell is twice as large as the crystal's primitive cell. That folds the bands, so the next band can be the same one, brought from another wavevector.", "A check of the slopes at some points suggests that the interpolation makes the electrons about 12% too heavy."]}, "run_times": {"this_property": ["r²SCAN+U single point with band energies, 7 runs (20 atoms, 192 k-points, spin-polarised): from 42 s (bands at 34 k-points) to 91 s (bands at 300 k-points) on 16 vCPUs (AMD EPYC), summing to 8.4 min.", "BoltzTraP2, band interpolation and Boltzmann transport (20 atoms, 30 bands, 614 irreducible k-points): 52 s on 4 vCPUs (AMD EPYC).", "Together these used 2.3 vCPU-hours."]}}